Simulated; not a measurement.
{"formula": "Ag3UI2Cl6", "space_group": "C2/m", "property": "band gap", "method": {"name": "HSE06, without phonons or spin–orbit coupling", "program": "dft", "known_error": "We have no test on such magnets, and in our tests on four magnetic dioxides of actinides HSE06 missed the measured gap by 0.3 eV on average."}, "notes": ["The least direct gap is taken within one spin.", "Spin–orbit coupling, which is left out, splits a partly filled f shell, and may change this gap markedly.", "Coordinates of k are in the reciprocal axes of the conventional cell.", "The remaining notes are on the crystal's structure and ground state.", "The ground state's moments on uranium are the spins alone, without the orbital moments that spin–orbit coupling brings. The real moments on uranium, and their order, may be quite different, or they may vanish.", "r²SCAN+U can choose the wrong magnetic order, or give one to a crystal that really has none."], "caution": "The crystal's structure or ground state is in some doubt; see the notes after the results.", "structure": {"cell": {"a": 14.905, "b": 8.053, "c": 6.14, "beta": 97}, "sites": [["Ag", "2a", 0, 0, 0], ["Ag", "4f", 0.25, 0.25, 0.5], ["U", "2d", 0, 0.5, 0.5], ["I", "4i", 0.1754, 0, 0.2259], ["Cl", "4i", 0.3701, 0, 0.7344], ["Cl", "8j", 0.0773, 0.273, 0.742]], "relaxed_in": "r²SCAN+U (U = 1 eV on uranium)", "starting_structure": "a calculated one from the Alexandria database"}, "values": {"band_gap_eV": 1.87, "gap_type": "indirect", "valence_top_at": "zone-boundary point k = (1, 0, −0.5)", "conduction_bottom_at": "zone-boundary point k = (0.5, 0.5, 0)", "least_direct_gap_eV": 1.92, "least_direct_gap_at": "zone-boundary point k = (1, 0, −0.5)", "band_gap_with_spin_orbit_eV": null, "sizes_of_the_largest_moments_within_atomic_spheres_μB": {"U": 1.08}}, "ground_state": {"method": "r²SCAN+U", "program": "dft", "energy_above_hull_meV_per_atom": 33, "band_gap_eV": 0.93, "band_gap_with_spin_orbit_eV": 0.73, "magnetic_order": "ferromagnetic", "kind_of_order_is_decided_in_this_method": false}, "notes_on_the_results": {"notes": ["Both edges belong to the majority spin.", "HSE06 with spin–orbit coupling isn't set up here for magnets. The change that the coupling makes in r²SCAN+U would leave a gap of 1.68 eV, but what it does to this partly filled shell there needn't hold in HSE06.", "The remaining notes are on the crystal's structure and ground state.", "The magnetic order is undecided, since the lowest states are too close to rank with confidence."]}, "run_times": {"this_property": ["HSE06 single point with band energies, 2 runs (12 atoms, 30 k-points, bands at 7 k-points, spin-polarised): 9.1 to 14 min each on 16 vCPUs (Intel Xeon).", "PBEsol+U single point, 2 runs (12 atoms, 9 k-points, spin-polarised): 15 to 21 s each on 4 vCPUs (Intel Xeon).", "PBEsol+U search for the lowest filling of the orbitals (12 atoms, 9 k-points, spin-polarised, light settings): 2.6 min on 4 vCPUs (Intel Xeon).", "Together these used 6.2 vCPU-hours."]}}